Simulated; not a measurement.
{"formula": "RbPtSi", "space_group": "Cmce", "property": "Bader charges", "method": {"name": "r²SCAN, with Bader's analysis of the density", "program": "our DFT code", "known_error": "In our tests on over 100 crystals, our DFT code's and VASP's mean charges of an element differed by 0.01 e in the median, and by about 0.3 e at most, in perchlorates, where our DFT code's match a calculation with all the electrons."}, "notes": ["A Bader charge is not an oxidation state: in a salt it's usually smaller, and in an alloy it also counts how the atoms share the space.", "Our own script averages the atoms' charges, and gives any maximum of the density on a bond between two like atoms of a non-metal or metalloid to those atoms.", "Electrons between the atoms, as in an electride, count as an atom's unless the density has a maximum there.", "The values leave out spin–orbit coupling."], "values": {"mean_charges_e": {"Rb": 0.77, "Pt": -1.88, "Si": 1.11}, "mean_basin_volumes_Å3": {"Rb": 30.0, "Pt": 37.5, "Si": 19.6}}, "structure": {"cell": {"a": 11.442, "b": 7.806, "c": 7.806}, "sites": [["Rb", "8d", 0.1954, 0, 0], ["Pt", "8f", 0, 0.1279, 0.3721], ["Si", "8f", 0, 0.1675, 0.6674]], "relaxed_in": "r²SCAN", "starting_structure": "a calculated one from the Alexandria database"}, "ground_state": {"method": "r²SCAN", "program": "our DFT code", "energy_above_hull_meV_per_atom": 0, "magnetic_order": "none"}, "run_times": {"this_property": ["Our DFT code, r²SCAN single point with Bader charges (12 atoms, 300 k-points): 19 s on 16 vCPUs (Intel Xeon)."]}}